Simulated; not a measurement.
{"formula": "Ni3TeO6", "space_group": "R3", "property": "sound speeds, the Debye temperature, and rough estimates of the thermal conductivity", "method": {"name": "Christoffel's equation for sound, starting from the crystal as relaxed in PBE", "program": "dft", "run_in": "PBE", "by_quantity": ["Debye temperature, longitudinal speed of sound, transverse speed of sound: PBE, from the elastic constants"], "in_general": "The elastic constants, from strained cells in the ground state's own method, give the speeds and the Debye temperature. Cahill's model gives the conductivity of a glass, and Slack's formula a rough one for the crystal, with no scattering calculated and the anharmonicity guessed from Poisson's ratio. In our test on 51 measured crystals, with r²SCAN's elastic constants, Slack's was typically off by a factor of 2.6, either way. The ground state's own program gives the stresses. Our own scripts fit the elastic constants to them, and apply the published formulas."}, "structure": {"cell": {"a": 5.145, "c": 13.961}, "sites": [["Ni", "3a", 0, 0, 0], ["Ni", "3a", 0, 0, 0.2016], ["Ni", "3a", 0, 0, 0.4951], ["Te", "3a", 0, 0, 0.694], ["O", "9b", 0.0284, 0.6769, 0.762], ["O", "9b", 0.0323, 0.3679, 0.2658]], "relaxed_in": "PBE", "starting_structure": "a measured one from the Crystallography Open Database"}, "values": {"longitudinal_sound_speed_of_a_polycrystal_in_km/s": 6.43, "shear_sound_speed_of_a_polycrystal_in_km/s": 3.36, "Debye_mean_of_the_sound_speeds_in_km/s": 3.76, "highest_sound_speed_in_any_direction_in_km/s": 6.62, "lowest_sound_speed_in_any_direction_in_km/s": 3.26, "acoustic_impedance_of_a_polycrystal_in_MRayl": 40.0, "Debye_temperature_from_the_elastic_constants_in_K": 509, "least_lattice_thermal_conductivity_at_300_K_by_Cahill's_model_in_W/(m_K)": 1.24, "lattice_thermal_conductivity_at_300_K_by_Slack's_formula_in_W/(m_K)": 7.5}, "notes_on_the_results": {"notes": ["Sound, from the elastic constants by the DFT code's PBE: in a polycrystal 6.43 km/s lengthwise and 3.36 in shear, from a bulk modulus of 163 GPa, a shear modulus of 70.4 GPa and a density of 6.22 g/cm³. Its acoustic impedance is 40.0 MRayl.", "The three waves' speeds in km/s are 6.60, 3.46 and 3.29 along a; 6.14, 3.33 and 3.33 along c. Over all directions they range from 3.26 to 6.62.", "Debye temperature: 509 K, from a mean speed of 3.76 km/s, which is over the single crystal's directions and weights the slowest waves most.", "Cahill's model gives 1.24 W/(m K) at 300 K for the conductivity that its lattice would have as a glass, which is roughly the least that it could have.", "Slack's formula gives 7.5 W/(m K) at 300 K, for 10 atoms in the primitive cell and a Grüneisen parameter of 1.85, which is only guessed from Poisson's ratio, 0.31. No scattering of phonons was calculated."]}, "run_times": {"this_calculation": ["PBE relaxation in a fixed cell for the elastic constants, 5 runs (10 atoms, 13×13×13 k-mesh, spin-polarised): from 64 s (3 steps) to 12 min (6 steps) on 16 vCPUs (AMD EPYC), summing to 36 min."]}}